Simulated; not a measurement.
{"formula": "K3YV2O8", "space_group": "P-3m1", "property": "relaxed structure and formation energy", "method": {"name": "r²SCAN", "program": "dft", "known_error": "On oxides and halides in our tests, it missed measured formation enthalpies by 0.07 eV per atom and volumes by 1% on average. Its competing phases and elements may have used any of our builds. Put on one zero, their energies agreed within 0.13 meV per atom in nine of ten, but about one magnetic run in fifty ended in another state."}, "notes": ["The hull is built from a list of measured and predicted phases of these elements, in the same method. Most of those were relaxed by a learned potential and then loosely by DFT, which in a few left the potential's cell as it was.", "In our tests the cohesive energies of 22 transition metals missed by 0.4 eV per atom on average, and a compound carries its elements' errors in proportion.", "A label such as K1 counts that element's sites, in the structure's order.", "The formation energy is relative to bcc K, hcp Y (ferromagnetic in r²SCAN, unlike the real metal; the moments lower that metal by about 40 meV per Y atom), bcc V and O₂ molecules.", "A real form can lie above another if it is made at high pressure or temperature. DFT can also misrank two forms, as r²SCAN puts rutile above anatase, and hcp Co above bcc.", "In a chromate or an alkali metal's vanadate, the gap in r²SCAN can be too wide, as four were by 15 to 23% in our tests."], "caution": "Some of these results are doubtful; see the notes after them.", "structure": {"cell": {"a": 5.919, "c": 7.523}, "sites": [["K", "1a", 0, 0, 0], ["K", "2d", "1/3", "2/3", 0.3178], ["Y", "1b", 0, 0, 0.5], ["V", "2d", "1/3", "2/3", 0.7608], ["O", "2d", "1/3", "2/3", 0.9794], ["O", "6i", 0.1751, 0.8249, 0.679]], "relaxed_in": "r²SCAN", "before_relaxation": {"source": "a measured one from the Crystallography Open Database", "space_group": "P-3m1", "cell": {"a": 5.889, "c": 7.63}, "sites": [["K", "1a", 0, 0, 0], ["K", "2d", "1/3", "2/3", 0.2931], ["Y", "1b", 0, 0, 0.5], ["V", "2d", "1/3", "2/3", 0.7485], ["O", "2d", "1/3", "2/3", 0.9587], ["O", "6i", 0.1752, 0.8248, 0.6735]]}}, "values": {"formation_energy_eV_per_atom": -2.8, "energy_above_hull_meV_per_atom": 6, "cohesive_energy_eV_per_atom": 5.57, "band_gap_eV": 3.8, "gap_is_direct": false, "least_direct_gap_eV": 3.91, "density_g_per_cm3": 3.17, "volume_Å3_per_atom": 16.3, "magnetic_order": "none", "dimensions_of_bonding": 3, "is_polar": false, "nearest_neighbours_Å": {"V–O": 1.64, "Y–O": 2.24, "K–O": 2.55}, "neighbours": {"K1": "12 O (6 at 3.01 and 6 at 3.42 Å)", "K2": "10 O (1 at 2.55, 6 at 2.96 and 3 at 3.16 Å)", "Y": "6 O at 2.24 Å [YO₆ octahedron]", "V": "4 O (1 at 1.64 and 3 at 1.74 Å) [VO₄ tetrahedron]", "O1": "1 V at 1.64 Å and 4 K (1 at 2.55 and 3 at 3.42 Å)", "O2": "1 V at 1.74 Å, 1 Y at 2.24 Å and 4 K (2 at 2.96, 1 at 3.01 and 1 at 3.16 Å)"}, "shortest_distances_of_other_pairs_Å": {"K–V": 3.33, "K–Y": 3.68, "Y–V": 3.94}, "lowest_mixture_of_other_formulas": [{"formula": "K4V2O7", "space_group": "C2/m", "share_of_atoms": 0.696, "formation_energy_eV_per_atom": -2.468, "structure_is_from": "the Materials Project"}, {"formula": "YVO4", "space_group": "I4_1/amd", "share_of_atoms": 0.214, "formation_energy_eV_per_atom": -3.294, "structure_is_from": "the Materials Project"}, {"formula": "Y2O3", "space_group": "Ia-3", "share_of_atoms": 0.089, "formation_energy_eV_per_atom": -3.871, "structure_is_from": "the Materials Project"}], "energy_above_that_mixture_meV_per_atom": -29}, "measured": ["Measured at an unlisted temperature: a = 5.889 Å and c = 7.630 Å (Kimani et al., Inorganic Chemistry, 2012; COD 4331323). The relaxed volume is 0.4% smaller. In the measured cell, the relaxed fractional coordinates put every atom within 0.19 Å of its measured place.", "Measured: volume 16.37 Å³/atom (293 K, diffraction)."], "notes_on_the_results": {"notes": ["A learned potential took the relaxation's first steps, and DFT finished it. Its relaxation looked for no distortion of lower symmetry, except any that an order of spins or orbitals brings. A separate calculation of its harmonic phonons, in the same method, gave an imaginary mode. That may mean that the crystal would distort at 0 K. These values are for the structure as given.", "Through its 6 O, Y shares corners with 6 V. Through its 4 O, V shares corners with 3 Y. That count leaves out K.", "The crystal lies 6 meV per atom above another structure of this formula, one built by analogy with a form of K₃NdV₂O₈, in space group P2_1/m. That structure has a formation energy of −2.805 eV per atom and 16.0 Å³ per atom, and is listed with 28 atoms in its primitive cell. On its own mesh of k-points, that structure's gap is 4.0 eV in r²SCAN.", "The relaxed crystal is itself among the listed phases, one from the Materials Project, and the Materials Project or the COD lists a sample in its space group.", "No moments survive from a start with parallel spins.", "The band gap is indirect, from M to Γ. The least direct gap lies at a point near k = (0.06, 0, 0.11). Here k is in the reciprocal axes of the conventional cell."]}, "run_times": {"relaxation_and_ground_state": ["r²SCAN single point, 2 runs (14 atoms): 11 s (48 k-points, spin-polarised) and 14 s (240 k-points) on 4 vCPUs (AMD EPYC).", "r²SCAN relaxation (14 atoms, 48 k-points, 7 steps): 13 s on 4 vCPUs (AMD EPYC).", "r²SCAN single point with band energies, 2 runs (14 atoms, 48 k-points): 10 s (bands at 38 k-points) and 10 s (bands at 25 k-points) on 4 vCPUs (AMD EPYC).", "Together these used 3.9 vCPU-minutes."]}}